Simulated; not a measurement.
{"formula": "CsYbS2", "space_group": "R-3m", "property": "phonon spectrum", "method": {"name": "harmonic phonons by finite displacements in r²SCAN+rVV10", "program": "The DFT code for the forces and phonopy 4.13 for the interpolation, with our own scripts for the force constants and sums", "known_error": "In our tests on crystals that r²SCAN makes magnetic metals, the highest optical frequency at Γ, without any longitudinal shift, was typically 4% from the measured one and at worst 19% (12 crystals), but it gave a stable ferromagnet (hcp Co) a large imaginary mode in two programs."}, "notes": ["The force constants are from frozen waves at 6 distinct wavevectors, on a superlattice that is at least 8 Å across.", "Its magnetic state has less symmetry than its space group, as has any distortion that comes with it, which can split modes, and where it makes two kinds of one named point, the softer is listed.", "The electrons are smeared by 0.15 eV, which weakens any anomaly that comes from the Fermi surface.", "On a superlattice under 10 Å across the displacements may be off by 5% or more, since it has few of the long waves on which they rest.", "The sums over the modes are given whether or not the crystal survives to each temperature, and leave out anharmonicity, thermal expansion, the electrons' part and the spins' part.", "The k-points can move a metal's low modes far: in our tests a denser mesh raised one by half in one metal, and made a large imaginary one real in another.", "The spectrum is that of this magnetic state, and weak moments that the real metal lacks could hide an instability.", "An instability that the Fermi surface causes between the calculated wavevectors could be missed, as could a weak one to a uniform strain.", "The Debye temperature is that of a Debye spectrum with the same mean frequency, and can lie far from the usual one, which rests on the sound waves.", "The dispersion's lines are in the reciprocal axes of the conventional cell, and run from Γ up to the wave that doubles the primitive cell. A point with * is interpolated, which is least sure for the lowest branches, and can make a real mode imaginary. On a superlattice under 10 Å across, a low mode with * can be off by half or more, as one was in our test of HfVGe. The moments make some equivalent directions unlike. Each line is only one of those, and its indices don't say which.", "Wavevectors q are in the reciprocal axes of the conventional cell.", "The values leave out spin–orbit coupling.", "The remaining notes are on the crystal's structure and ground state.", "r²SCAN binds trivalent Yb too weakly, by about 0.6 eV for each Yb atom beyond its usual error, and divalent YbCl₂ by 0.4, in our tests against measurement. It also puts Yb's filled 4f levels too high, which narrows the gap of a compound of divalent Yb or closes it.", "r²SCAN+rVV10 can give a metal moments that are too large, or that the real one lacks, and can choose the wrong order."], "caution": "Some of these results are doubtful; see the notes after them.", "structure": {"cell": {"a": 4.036, "c": 23.775}, "sites": [["Cs", "3a", 0, 0, 0], ["Yb", "3b", 0, 0, 0.5], ["S", "6c", 0, 0, 0.2262]], "relaxed_in": "r²SCAN+rVV10", "starting_structure": "a calculated one from the Materials Project"}, "values": {"has_imaginary_modes": false, "highest_frequency_cm-1": 270, "optical_frequencies_at_gamma_cm-1": [58, 58, 105, 190, 190, 203, 203, 227, 270], "frequencies_at_zone_boundary_cm-1": {"q = (0, 0, 3/2)": [37, 37, 46, 46, 72, 79, 191, 191, 201, 202, 242, 268], "q = (0, 1/2, 1)": [52, 61, 72, 81, 89, 124, 204, 209, 211, 215, 238, 259], "q = (1/2, 0, 1/2)": [53, 70, 76, 80, 85, 121, 203, 206, 210, 223, 240, 254]}, "dispersion_cm-1": {"(ζ, 0, 0)": {"ζ = 0": [0, 0, 0, 58, 58, 105, 190, 190, 203, 203, 227, 270], "ζ = 3/8*": [52, 66, 72, 77, 85, 116, 200, 209, 210, 220, 241, 248], "ζ = 3/4*": [44, 45, 68, 69, 87, 100, 194, 208, 209, 224, 234, 248], "ζ = 9/8*": [39, 42, 52, 60, 66, 91, 190, 196, 205, 209, 236, 263], "ζ = 3/2": [52, 61, 72, 81, 89, 124, 204, 209, 211, 215, 238, 259]}, "(ζ, ζ, 0)": {"ζ = 0": [0, 0, 0, 58, 58, 105, 190, 190, 203, 203, 227, 270], "ζ = 1/6*": [47, 57, 65, 77, 91, 101, 199, 201, 216, 224, 230, 247], "ζ = 1/4*": [58, 68, 70, 84, 96, 115, 201, 205, 218, 231, 239, 243], "ζ = 1/3*": [66, 67, 68, 84, 111, 111, 202, 203, 219, 236, 240, 240], "ζ = 1/2": [52, 61, 72, 81, 89, 124, 204, 209, 211, 215, 238, 259]}, "(0, 0, ζ)": {"ζ = 0": [0, 0, 0, 58, 58, 105, 190, 190, 203, 203, 227, 270], "ζ = 3/8*": [11, 11, 21, 57, 57, 103, 190, 190, 203, 203, 229, 270], "ζ = 3/4*": [22, 22, 42, 54, 54, 98, 190, 190, 202, 203, 234, 270], "ζ = 9/8*": [32, 32, 50, 50, 60, 89, 191, 191, 202, 202, 239, 268], "ζ = 3/2": [37, 37, 46, 46, 72, 79, 191, 191, 201, 202, 242, 268]}}, "density_of_states": {"bin_width_cm-1": 20, "percent_of_modes": [0, 2, 11, 17, 13, 6, 1, 0, 0, 5, 23, 13, 8, 1]}, "mean_frequency_cm-1": 148, "mean_frequency_by_element_cm-1": {"Cs": 65, "Yb": 101, "S": 212}, "debye_temperature_of_the_mean_frequency_K": 284, "widest_gap_cm-1": 66, "branch_groups": [{"branches": 6, "range_cm-1": [0, 124], "kinetic_energy_percent": {"Cs": 50, "Yb": 45}}, {"branches": 6, "range_cm-1": [190, 270], "kinetic_energy_percent": {"S": 94}}], "zero_point_energy_meV_per_atom": 27.5, "vibrational_free_energy_meV_per_atom": {"50 K": 26, "100 K": 21, "200 K": -2, "298 K": -37, "600 K": -185, "1000 K": -442}, "vibrational_entropy_J_per_K_mol_atoms": {"50 K": 5.9, "100 K": 15.0, "200 K": 28.9, "298 K": 38.1, "600 K": 55.1, "1000 K": 67.7}, "isochoric_heat_capacity_J_per_K_mol_atoms": {"50 K": 9.5, "100 K": 17.0, "200 K": 22.3, "298 K": 23.7, "600 K": 24.6, "1000 K": 24.8}, "isochoric_specific_heat_at_298_K_J_per_g_K": 0.256, "mean_on_site_force_constant_N_per_m": {"Cs": 37, "Yb": 126, "S": 88}, "rms_displacement_along_one_axis_at_298_K_Å": {"Cs": 0.125, "Yb": 0.085, "S": 0.093}, "rms_displacement_along_one_axis_at_0_K_Å": {"Cs": 0.046, "Yb": 0.034, "S": 0.052}, "rms_displacement_by_axis_at_298_K_Å": {"Cs": {"c": 0.113, "perpendicular to c": 0.131}, "Yb": {"c": 0.092, "perpendicular to c": 0.082}, "S": {"c": 0.095, "perpendicular to c": 0.092}}}, "ground_state": {"method": "r²SCAN+rVV10", "program": "dft", "energy_above_hull_meV_per_atom": 0, "magnetic_order": "antiferromagnetic"}, "notes_on_the_results": {"notes": ["The zone's boundary is listed only where a wave doubles the cell. The softest mode there has 79% of its kinetic energy on Yb and 21% on S, and moves the atoms mostly perpendicular to c. Yb moves furthest.", "It's calculated as a metal, without LO–TO splitting, so if the real crystal has a gap, the top of each band of modes may be too low.", "The forces are those of its calculated antiferromagnetic order at 0 K.", "The remaining notes are on the crystal's structure and ground state.", "With an open 4f shell on Yb, the crystal may really have a gap: in our tests r²SCAN left none in NaYbS₂, to which HSE06 gave 2.2 eV."]}, "run_times": {"this_property": ["r²SCAN+rVV10 single point, 36 runs (spin-polarised): from 2.3 min (8 atoms, 756 k-points) to 39 min (16 atoms, 378 k-points) on 16 vCPUs (AMD EPYC), summing to 11 h.", "r²SCAN+rVV10 single point, 6 runs (16 atoms, 378 k-points, spin-polarised): 15 to 49 min each on 32 vCPUs, summing to 2.7 h.", "r²SCAN+rVV10 single point, with its SCF unconverged, 7 runs (16 atoms, 378 k-points, spin-polarised): 30 to 64 min each on 16 vCPUs (AMD EPYC), summing to 4.4 h.", "phonopy, phonon spectrum and thermal properties from given force constants (4 atoms): 2 s on 4 vCPUs (AMD EPYC).", "phonopy, phonon density of states from given force constants (4 atoms): 1 s on 4 vCPUs (AMD EPYC).", "phonopy, phonon dispersion from given force constants (4 atoms): 1 s on 4 vCPUs (AMD EPYC).", "Together these used 337 vCPU-hours."]}}